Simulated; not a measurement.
{"series": "Capture at the (-2/-3) level of defects on a site of Si in α-quartz SiO₂", "what_changes": "the atom that is put in", "about": "These values are gathered from the members' own records, and the series may have further members that aren't given here. A pair of members is compared in the methods that have both. The methods disagree on it if two put it in opposite orders, each by more than any stated margin, and it's otherwise too close to tell if one is within that margin. Signs are counted likewise. A percentage is null where the mean size is within the margin. Agreement between methods doesn't show that they're right.", "quantities": [{"quantity": "the level above the valence band, in eV", "methods_and_checks": ["DFT, in supercells of 120 to 224 sites, with the screened hybrid HSE06, r²SCAN with 1/ε∞ of exact exchange (DD-r²SCAN), the middle-range hybrid HISS and plain r²SCAN. Each has its own band edges and its own curves, along the line between the two charges' minima. A small v is a vacancy. HSE06's levels passed their lab check, missing 55 measured ones, mostly in Si, Ge and GaN, by 0.13 eV on average (10% of the gap), while HISS's and r²SCAN's failed it. HSE06's differences within a host missed by 0.14 eV, nearly their own mean size, its only three in oxides were about 0.4 eV too shallow, and no gate oxide or silicon nitride was checked."], "members": [{"member": "v_Si", "note": "Its own record has further notes.", "HSE06": 5.38, "r²SCAN": 4.21}, {"member": "Pd_Si", "note": "Its own record has further notes. It's outside the gap in r²SCAN."}, {"member": "Os_Si", "note": "Its own record has further notes.", "HSE06": 7.24, "DD-r²SCAN": 8.75, "HISS": 7.91, "r²SCAN": 6.39}, {"member": "Au_Si", "note": "Its own record has further notes.", "HSE06": 6.58, "r²SCAN": 5.67}]}, {"quantity": "the mean of the two charges' relaxation energies, in eV"}, {"quantity": "the classical barrier to capturing an electron, in eV, where the level is in the gap and the curves give one under 2.5", "methods_and_checks": ["DFT, in supercells of 120 to 224 sites, with the screened hybrid HSE06, r²SCAN with 1/ε∞ of exact exchange (DD-r²SCAN), the middle-range hybrid HISS and plain r²SCAN. Each has its own band edges and its own curves, along the line between the two charges' minima. A small v is a vacancy. These missed their lab check: half of 16 in HSE06 were 0.12 to 2.3 eV where the measured activation energy is under 0.09, so a high one doesn't show that the real capture is slow."], "members": [{"member": "v_Si", "note": "Its own record has further notes."}, {"member": "Pd_Si", "note": "Its own record has further notes. "}, {"member": "Os_Si", "note": "Its own record has further notes.", "DD-r²SCAN": 0.0, "HISS": 0.05}, {"member": "Au_Si", "note": "Its own record has further notes.", "HSE06": 0.02, "r²SCAN": 0.03}]}]}